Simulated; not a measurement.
{"title": "Selective deposition: binding and first reactions of TaCl₅ [tantalum pentachloride] on bare Ru(0001)", "notation": "A star marks what is bound to the surface.", "series": [{"series": "Selective deposition: TaCl₅ [tantalum pentachloride] on each surface", "what_changes": "the surface"}, {"series": "Selective deposition: each precursor on bare Ru(0001)", "what_changes": "the precursor"}], "method": {"slab": "The slab was cut from the bulk crystal, with 4 atomic layers. The lowest 2 are held at the bulk's places. For this record DFT relaxed all but the 32 held atoms of the slab's 64 (Ru₆₄), in a periodic cell of 10.79 by 10.79 Å at 120° (1.01 nm²) that is 25 Å high.", "dft": "Plane-wave PAW DFT, with a cutoff of 510 eV (around which the plane waves fade out), a 3×3 mesh of k-points shifted from Γ by 0.5 and 0.5 of a step, Gaussian smearing of 0.2 eV and a dipole correction. Each gas is one molecule in a box, at the same cutoff. Structures were converged on r²SCAN+rVV10's own forces, to 0.03 eV/Å unless a doubt says otherwise, by our optimiser, in which a learned potential only chooses the next point. Each energy is then a single point with a search for lower electronic states, magnetic ones included. The values in optB88-vdW, rev-vdW-DF2 and RPBE are such single points on r²SCAN+rVV10's structures, and not those methods' own minima or saddles. RPBE has no dispersion term, so can put a state that dispersion binds, as it does a large adsorbed molecule, far too high.", "search_for_poses": "Poses of the whole molecule were proposed by the learned potential PET-MAD-S 1.6.0 and another learned potential, from 208 starts and by brief heating. DFT relaxed 6 of the lowest. The bound state is the lowest that stayed whole, of those and of the reactions' own starts, and a lower one may exist.", "search_for_reactions": "The sorts of reaction were chosen by rule, from the molecule's groups and the face's sites. Each was searched with the potential PET-MAD (PET-MAD-S 1.6, learned from r²SCAN without spin), with D3(BJ) added, from many docked starts at a few sites of each kind and from the lowest poses, by climbing from half-made bonds and by driving them. DFT followed the likeliest paths of the likeliest sorts, going by their tops and by how firmly their products are held. A product is its own path's, and a lower one may lie at another site. A saddle has a negative curvature in DFT, and was followed down on both sides. No barrier was searched for between the gas, the bound state and a path's own start. A lower path, or another reaction altogether, may exist.", "warnings": "The optimiser's points go through the program's interface for dynamics, which can warn of a trajectory's energy whenever the search jumps to an unrelated structure. A real change of electronic state at a given structure shows against its single point, and is then listed as a doubt.", "states": "All of these are r²SCAN+rVV10's, unless a key names another method. An atom's number is its place in the cell, and a bonded neighbour is any atom within about 1.3 times the sum of the covalent radii, which at a saddle can be a mere contact. Energies count from the surface before the step, with any arriving gas far away. An imaginary wavenumber is from DFT's curvature along a direction that the optimiser's model gave, so its size is a lower limit. Where a molecule has no bound empty level, its LUMO is a state of its box. A d band's centre is taken from 10 eV below the Fermi level to 5 eV above. The dipole is the whole cell's, and is positive where its positive end is on top. Lists of vibrations hold the other atoms still, and so can give a smaller imaginary one. Positions are those of the molecule and the atoms that hold it, with the vacuum along +z."}, "known_errors": ["This method's transition states missed our check against measurements: r²SCAN+rVV10 put 18 of 19, mostly of small molecules on silicon and metals, lower against the gas than experiments do, and was off by 0.38 eV on average (76% of their mean size, or 3.7 decades in a rate at 250 °C), and rev-vdW-DF2 by 0.30 eV (59%). A second check judged r²SCAN+rVV10's mean errors by pass marks that we fixed beforehand. Its measurements are mostly of small molecules, and its desorptions mostly of weakly bound ones, near 200 K. The 55 free-energy barriers to desorption from metals were 22% off, mostly too high, which passes, but is no better than guessing one value for all (rev-vdW-DF2 was 30% off, mostly too low, and misses). Without Au and Ag r²SCAN+rVV10's error is 32%, which would miss. The 31 on bare oxides and graphite were 18% off, which passes (rev-vdW-DF2 was 29% off, and misses). The 20 prefactors of desorption were 1.5 decades off, mostly too high, which only just passes, but is no better than guessing one value for all. The 16 free-energy barriers to a first reaction on metals were 26% off, mostly too low, which misses (rev-vdW-DF2 was 26% off, mostly too low, and misses). The 14 free-energy barriers to a layer's decomposition on metals were 51% off, mostly too high, which misses, and is no better than guessing one value for all (rev-vdW-DF2 was 50% off, and misses). The worst was four times too high, in a perfect layer that left its fragments no free site, and 3 more layers gave no value. The 10 chances that a precursor reacts at a collision were 4.2 decades off, too high in 8, which misses, and is no better than guessing one value for all (rev-vdW-DF2 was 4.0 decades off, too high in 8, and misses). About half of those references are our estimates from the dose that saturates a face, whereas the calculation is for its best site. The 12 chances that H₂ or CH₄ reacts at a collision with a metal were 1.6 decades off, too high in 12, which passes (rev-vdW-DF2 was 1.0 decades off, too high in 10, and passes). The 43 full layers' densities were 27% off, which misses. On metals the outcome was right for 42 of 43 molecules that react on heating, and 18 of 27 that leave whole, which misses. Another 5 of its slowest cases hadn't ended. No rate was checked for a precursor of Mo, Ru or Hf, on a native oxide, or for any precursor on a layer.", "In r²SCAN+rVV10, 39 bound states moved by 0.02 eV on average (1% of the binding), and by 0.2 eV at most. The tops of 34 fastest reactions moved by 0.11 eV (11% of the barrier): four were lower by 0.1 to 0.5 eV, and three were higher, the worst by 0.8 and 1.2 eV. Once a slower reaction's top fell by 0.5 eV, which made it the fastest. Both searches share their potentials and their rules for sites, so they can miss the same path.", "Outside the rates, energies are electronic ones, extrapolated to no smearing, with no zero-point, thermal or entropy terms and no spin–orbit coupling. They hold for this slab and coverage, and the slab's size wasn't varied for this case.", "The face is one ideal slab, without steps, defects or impurities other than any that its description names, and it carries one such molecule in each cell.", "These are calculated steps on ideal slabs, and no forecast of whether or where a film grows, even where the methods agree. A rule that we built on such steps called 22 of 50 published cases of selective deposition rightly (44%), where always saying “no selectivity” gets 25."], "binding": {"value": {"quantity": "adsorption energy, which is negative where it binds. With its sign turned it's the barrier to desorption, if none lies in the way of adsorption", "eV": {"r²SCAN+rVV10": -4.08, "optB88-vdW": -3.35, "rev-vdW-DF2": -3.48, "RPBE": -1.25}, "agreement": "The slab's 3 methods with dispersion agree on the sign, and span 0.73 eV, or 18% of r²SCAN+rVV10's value. RPBE, without dispersion, has the same sign as r²SCAN+rVV10."}, "relaxed_poses_above_the_lowest_in_r²SCAN+rVV10_eV": "0.00, 0.06, 0.07, 0.08, 0.08, 0.13. These are the relaxations' own energies, before any search for a lower magnetic state.", "held_by": "3 bonds between its Ta and the face's Ru and 6 bonds between its Cl and the face's Ru", "shortest_distances_Å": {"its Ta to the face's Ru": 2.49, "its Cl to the face's Ru": 2.43}, "its_most_stretched_bond": "Ta–Cl, by 15%", "states": {"the surface alone": {"bonded_neighbours_Å": {"Ru49": "9 Ru at 2.57 to 2.70", "Ru50": "9 Ru at 2.57 to 2.70"}, "bader_charges_e": {"Ru49": -0.06, "Ru50": -0.06}, "work_function_eV": 5.15, "d_band_centres_from_the_fermi_level_eV": {"Ru49": -1.65, "Ru50": -1.65}, "dipole_e_Å": 0.02}, "the free molecule": {"bonded_neighbours_Å": {"Ta65": "Cl66 2.27, Cl68 2.27, Cl67 2.27, Cl70 2.32, Cl69 2.32", "Cl66": "Ta65 2.27"}, "bader_charges_e": {"Ta65": 2.56, "Cl66": -0.5}, "homo_lumo_gap_eV": {"r²SCAN+rVV10": 3.79}}, "the bound molecule": {"bonded_neighbours_Å": {"Ru49": "Cl66 2.43, 9 Ru at 2.64 to 2.77, Ta65 2.92", "Ru50": "Ta65 2.49, 9 Ru at 2.52 to 2.75", "Ta65": "Cl67 2.36, Cl66 2.38, Cl70 2.38, Cl69 2.60, Cl68 2.60, Ru50 2.49, Ru49 2.92, Ru54 2.93", "Cl66": "Ta65 2.38, Ru49 2.43"}, "bader_charges_e": {"Ru49": 0.01, "Ru50": -0.17, "Ta65": 2.06, "Cl66": -0.53, "sum over the atoms from the gas": -0.68}, "work_function_eV": 5.46, "dipole_e_Å": -0.19}}, "vibrations": {"method": "r²SCAN+rVV10, harmonic, with imaginary wavenumbers written as negative", "moving_atoms": "Cl5Ta", "zero_point_energy_less_the_reactants_eV": 0.01, "wavenumbers_per_cm": [337, 302, 296, 233, 225, 218, 213, 191, 184, 132, 128, 116, 109, 93, 88, 68, 42, 31]}, "positions_Å": "Ru49 1.37 0.75 12.41; Ru50 -0.01 3.12 12.21; Ru51 -1.32 5.46 12.32; Ru54 2.74 3.11 12.41; Ru55 1.32 5.50 12.32; Ru61 -1.40 0.78 12.32; Ru62 -2.69 3.08 12.32; Ta65 0.78 2.66 14.53; Cl66 1.31 0.36 14.81; Cl67 0.31 2.94 16.83; Cl68 0.08 5.17 14.47; Cl69 -1.74 2.01 14.47; Cl70 3.04 3.35 14.81"}, "reactions": [{"sort": "scission of its Ta–Cl bond", "equation": "TaCl₅ → TaCl₄* + Cl*", "reacting_bonds": {"where_the_path's_search_began": "with only the ligand brought to a Ru atom bonded to nine Ru", "bonds_to_break": ["Ta65–Cl68"], "pairs_that_the_search_drew_together": ["Cl68–Ru54"]}, "outcome": "One saddle was found on the path. The product has a lower form, which a learned potential found and DFT relaxed, and the way to it wasn't calculated. The reaction energy is that form's.", "values": [{"quantity": "barrier, from the bound molecule to the highest saddle", "eV": {"r²SCAN+rVV10": 0.14, "optB88-vdW": 0.13, "rev-vdW-DF2": 0.13, "RPBE": 0.11}, "agreement": "The slab's 3 methods with dispersion span 0.01 eV, or 7% of r²SCAN+rVV10's value."}, {"quantity": "energy of the highest saddle, from the reactants apart", "eV": {"r²SCAN+rVV10": -3.95, "optB88-vdW": -3.22, "rev-vdW-DF2": -3.35, "RPBE": -1.14}, "agreement": "The slab's 3 methods with dispersion agree on the sign, and span 0.73 eV, or 18% of r²SCAN+rVV10's value. RPBE, without dispersion, has the same sign as r²SCAN+rVV10."}, {"quantity": "reaction energy with all the products on the surface, from the reactants apart", "eV": {"r²SCAN+rVV10": -4.8, "optB88-vdW": -4.01, "rev-vdW-DF2": -4.12, "RPBE": -1.91}, "agreement": "The slab's 3 methods with dispersion agree on the sign, and span 0.79 eV, or 16% of r²SCAN+rVV10's value. RPBE, without dispersion, has the same sign as r²SCAN+rVV10."}], "notes": ["In the potential, 1 of the 41 paths that were found reached the product with no saddle."], "states": [{"state": "the path's start", "is": "a minimum", "energy_eV": -4.08, "lengths_Å": {"Ta65–Cl68": 2.6, "Cl68–Ru54": 3.06}, "bonded_neighbours_Å": {"Ru54": "Ta65 2.49, 9 Ru at 2.52 to 2.75", "Ta65": "Cl66 2.36, Cl70 2.38, Cl67 2.38, Cl68 2.60, Cl69 2.60, Ru54 2.49, Ru50 2.92, Ru49 2.93", "Cl68": "Ru55 2.50, Ru59 2.58, Ta65 2.60"}, "bader_charges_e": {"Ru54": -0.17, "Ta65": 2.06, "Cl68": -0.54, "sum over the atoms from the gas": -0.68}, "work_function_eV": 5.46, "dipole_e_Å": -0.18, "other_bonds_since_the_reactants": "Ru49–Ta65, Ru49–Cl67, Ru50–Ta65, Ru50–Cl70, Ru53–Cl69, Ru54–Ta65, Ru55–Cl68, Ru58–Cl69 and 1 more formed"}, {"state": "the saddle", "is": "a saddle", "energy_eV": -3.95, "lengths_Å": {"Ta65–Cl68": 3.09, "Cl68–Ru54": 3.33}, "imaginary_wavenumber_per_cm": 117, "bonded_neighbours_Å": {"Ru54": "Ta65 2.46, 9 Ru at 2.53 to 2.76", "Ta65": "Cl66 2.34, Cl67 2.35, Cl70 2.38, Cl69 2.61, Ru54 2.46, Ru50 2.94, Ru49 2.94", "Cl68": "Ru55 2.45, Ru59 2.48"}, "bader_charges_e": {"Ru54": -0.22, "Ta65": 2.02, "Cl68": -0.52, "sum over the atoms from the gas": -0.7}, "work_function_eV": 5.27, "dipole_e_Å": -0.08, "other_bonds_since_the_reactants": "Ru49–Ta65, Ru49–Cl67, Ru50–Ta65, Ru50–Cl70, Ru53–Cl69, Ru55–Cl68, Ru58–Cl69 and Ru59–Cl68 formed"}, {"state": "the path's end", "is": "a minimum", "energy_eV": -4.59, "lengths_Å": {"Ta65–Cl68": 4.18, "Cl68–Ru54": 3.73}, "bonded_neighbours_Å": {"Ru54": "Ta65 2.41, 9 Ru at 2.61 to 2.80", "Ta65": "Cl66 2.30, Cl70 2.44, Cl69 2.44, Cl67 2.50, Ru54 2.41, Ru49 2.80, Ru53 3.15, Ru50 3.27", "Cl68": "Ru60 2.41, Ru55 2.49, Ru59 2.50"}, "bader_charges_e": {"Ru54": -0.3, "Ta65": 1.95, "Cl68": -0.47, "sum over the atoms from the gas": -0.76}, "work_function_eV": 5.07, "dipole_e_Å": 0.03, "other_bonds_since_the_reactants": "Ru49–Ta65, Ru49–Cl67, Ru50–Ta65, Ru50–Cl70, Ru53–Ta65, Ru53–Cl69, Ru54–Ta65, Ru55–Cl68 and 2 more formed"}, {"state": "the settled product", "bonded_neighbours_Å": {"Ru54": "Cl69 2.47, 9 Ru at 2.60 to 2.74, Ta65 3.24", "Ta65": "Cl66 2.30, Cl70 2.43, Cl69 2.44, Cl67 2.45, Ru50 2.38, Ru49 2.95, Ru54 3.24, Ru61 3.27", "Cl68": "Ru59 2.46, Ru64 2.48, Ru60 2.49"}, "bader_charges_e": {"Ru54": 0.08, "Ta65": 1.98, "Cl68": -0.48}, "work_function_eV": 5.06, "dipole_e_Å": 0.04}], "vibrations_at_its_top": {"method": "r²SCAN+rVV10, harmonic, with imaginary wavenumbers written as negative", "moving_atoms": "Cl5Ta", "zero_point_energy_less_the_reactants_eV": 0.0, "wavenumbers_per_cm": [348, 317, 301, 249, 230, 213, 199, 183, 134, 131, 127, 118, 99, 89, 68, 38, 31, -111]}, "positions_Å": {"the saddle": "Ru49 1.32 0.74 12.40; Ru50 -0.04 3.11 12.41; Ru53 4.09 0.78 12.32; Ru54 2.69 3.14 12.24; Ru55 1.36 5.49 12.31; Ru58 5.39 3.08 12.33; Ru59 4.01 5.46 12.32; Ta65 1.95 2.67 14.53; Cl66 2.53 3.31 16.71; Cl67 1.42 0.40 14.83; Cl68 2.66 5.68 14.38; Cl69 4.46 1.95 14.48; Cl70 -0.30 3.41 14.82", "the settled product": "Ru49 1.39 0.73 12.35; Ru54 2.72 3.13 12.36; Ru59 4.06 5.46 12.29; Ru60 -2.70 -1.57 12.31; Ru61 -1.38 0.79 12.37; Ru64 0.00 -1.59 12.30; Ta65 0.42 2.45 14.54; Cl66 -0.47 4.03 15.96; Cl67 1.64 0.34 14.74; Cl68 -1.34 -2.38 14.23; Cl69 2.63 3.43 14.81; Cl70 -1.55 1.05 14.82"}}], "rates": {"about": "Rates are by transition-state theory, from each named method's energies on r²SCAN+rVV10's structures, with a value for each temperature. The spread is the range of the methods' logarithms. rev-vdW-DF2 and optB88-vdW are close kin, so their agreement shows little. Gases are ideal, with their translation, rigid rotation, symmetry number and spin. Calculated vibrations are r²SCAN+rVV10's harmonic ones, of the whole molecule and of the surface's light atoms that it engages. A small imaginary one counts as real, and any under 50 cm⁻¹ is raised to that. Every site is taken to cover 0.2 nm², to match the calculated one, to ignore its neighbours and to trap each molecule that strikes it while it's empty. Desorption follows from that by detailed balance. “At once” marks a constant over kT/h, about 10¹³ s⁻¹, where this theory fails and no spread is given. A reaction's rate is how fast an unreacted site is converted for good, if that were its only reaction. A product can fall back until its by-product leaves, or until a further step uses it up, which is assumed to take a second. Only the time that a site spends unreacted is counted, so a rate can exceed that step's. The rate includes the wait for a molecule, so it can't exceed the collisions, and methods that all reach that limit may still differ on the barrier. Tunnelling, other conformers and a weakly bound molecule's free gliding are left out, so the spread isn't the whole error. These are single steps on an ideal face, and not rates of growth.", "celsius": [150, 250, 350, 450], "gas_pressure_Pa": 10, "log10_collisions_with_a_site_per_second": [4.1, 4.1, 4.0, 4.0], "the_whole_molecule": {"vibrations": "calculated", "entropy_of_adsorption_J_per_mol_K_at_250_C_and_1_bar": -188, "desorption": {"log10_prefactor_per_second_at_250_C": 17.7, "arrhenius_activation_energy_eV_at_250_C": {"r²SCAN+rVV10": 3.98, "rev-vdW-DF2": 3.37, "optB88-vdW": 3.24}, "log10_rate_constant_per_second": {"r²SCAN+rVV10": [-29.7, -20.6, -14.5, -10.1], "rev-vdW-DF2": [-22.5, -14.8, -9.6, -5.9], "optB88-vdW": [-21.0, -13.6, -8.6, -5.0], "spread": [8.7, 7.0, 5.9, 5.1]}}, "log10_share_of_sites_taken_if_it_did_not_react": {"r²SCAN+rVV10": [0.0, 0.0, 0.0, 0.0], "rev-vdW-DF2": [0.0, 0.0, 0.0, 0.0], "optB88-vdW": [0.0, 0.0, 0.0, 0.0], "spread": [0.0, 0.0, 0.0, 0.0]}}, "reactions": [{"equation": "TaCl₅ → TaCl₄* + Cl*", "vibrations": "calculated", "over_its_transition_state_from_the_bound_molecule": {"log10_prefactor_per_second_at_250_C": 12.6, "arrhenius_activation_energy_eV_at_250_C": {"r²SCAN+rVV10": 0.14, "rev-vdW-DF2": 0.13, "optB88-vdW": 0.13}, "log10_rate_constant_per_second": {"r²SCAN+rVV10": [11.0, 11.3, 11.5, 11.7], "rev-vdW-DF2": [11.0, 11.3, 11.5, 11.7], "optB88-vdW": [11.0, 11.3, 11.5, 11.7], "spread": [0.0, 0.0, 0.0, 0.0]}}, "log10_reverse_rate_constant_per_second": {"r²SCAN+rVV10": [2.6, 4.5, 5.8, 6.8], "rev-vdW-DF2": [3.5, 5.2, 6.4, 7.3], "optB88-vdW": [3.3, 5.1, 6.3, 7.2], "spread": [0.9, 0.7, 0.6, 0.5]}, "log10_chance_that_a_colliding_molecule_reacts_before_it_leaves": {"r²SCAN+rVV10": [0.0, 0.0, 0.0, 0.0], "rev-vdW-DF2": [0.0, 0.0, 0.0, 0.0], "optB88-vdW": [0.0, 0.0, 0.0, 0.0], "spread": [0.0, 0.0, 0.0, 0.0]}, "log10_rate_per_site_per_second": {"r²SCAN+rVV10": [4.1, 4.1, 4.0, 4.0], "rev-vdW-DF2": [4.1, 4.1, 4.0, 3.9], "optB88-vdW": [4.1, 4.1, 4.0, 3.9], "spread": [0.0, 0.0, 0.0, 0.1]}}]}, "run_times": ["placing of the adsorbate's starts, by geometry alone: 4 s on 4 vCPUs (AMD EPYC).", "relaxations with a learned potential, and not DFT, 2 runs (70 atoms): 1 to 23 s each on one shared H100.", "anneals by molecular dynamics, and relaxations with a learned potential, and not DFT, 2 runs (70 atoms): 41 to 49 s each on one shared H100.", "search for poses with the learned potential PET-MAD-S 1.6.0 and D3 (70 atoms): 1,035 s on 16 vCPUs (AMD EPYC).", "r²SCAN+rVV10 relaxation, with the learned potential PET-MAD choosing the steps, 8 runs (64 to 70 atoms): 82 to 229 s each on 16 vCPUs (AMD EPYC, Intel Xeon).", "r²SCAN+rVV10 single point, with a search for lower electronic states, 6 runs (64 to 70 atoms): 472 to 1,873 s each on 16 vCPUs (AMD EPYC, Intel Xeon).", "r²SCAN+rVV10 relaxation of a molecule in the DFT code, with the learned potential PET-MAD choosing the steps (6 atoms): 21 s on 8 vCPUs (AMD EPYC).", "r²SCAN+rVV10 single point of a molecule in the DFT code, with a search for lower electronic states (6 atoms): 31 s on 8 vCPUs (AMD EPYC).", "search for the step's paths with the learned potential PET-MAD and D3(BJ) (70 atoms): 3,189 s on 16 vCPUs (AMD EPYC).", "r²SCAN+rVV10 search for saddles and their ends in the DFT code, with the learned potential PET-MAD choosing the steps (70 atoms): 12,809 s on 32 vCPUs (Intel Xeon).", "rev-vdW-DF2 single point, with a search for lower electronic states, 3 runs (64 to 70 atoms): 245 to 411 s each on 16 vCPUs (AMD EPYC).", "optB88-vdW single point, with a search for lower electronic states, 3 runs (64 to 70 atoms): 218 to 1,260 s each on 16 vCPUs (AMD EPYC, Intel Xeon).", "RPBE single point, with a search for lower electronic states, 3 runs (64 to 70 atoms): 271 to 1,071 s each on 16 vCPUs (AMD EPYC, Intel Xeon).", "rev-vdW-DF2 single point of a molecule in the DFT code, with a search for lower electronic states (6 atoms): 30 s on 8 vCPUs (Intel Xeon).", "optB88-vdW single point of a molecule in the DFT code, with a search for lower electronic states (6 atoms): 28 s on 8 vCPUs (Intel Xeon).", "RPBE single point of a molecule in the DFT code, with a search for lower electronic states (6 atoms): 15 s on 8 vCPUs (Intel Xeon).", "rev-vdW-DF2 single points on 3 structures in the DFT code, with a search for lower electronic states (70 atoms): 1,533 s on 16 vCPUs (AMD EPYC).", "optB88-vdW single points on 3 structures in the DFT code, with a search for lower electronic states (70 atoms): 1,722 s on 16 vCPUs (AMD EPYC).", "RPBE single points on 3 structures in the DFT code, with a search for lower electronic states (70 atoms): 1,011 s on 16 vCPUs (AMD EPYC).", "r²SCAN+rVV10 force constants by finite differences in the DFT code, 3 runs (70 atoms): 1,138 to 3,803 s each on 16 vCPUs (AMD EPYC, Intel Xeon).", "r²SCAN+rVV10 force constants by finite differences in the DFT code (6 atoms): 379 s on 8 vCPUs (Intel Xeon)."]}